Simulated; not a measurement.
{"formula": "CsRb2PbBr5", "space_group": "Immm", "property": "Bader charges", "method": {"name": "r²SCAN+rVV10, with Bader's analysis of the density", "program": "our DFT code", "known_error": "In our tests on over 100 crystals, our DFT code's and VASP's mean charges of an element differed by 0.01 e in the median, and by about 0.3 e at most, in perchlorates, where our DFT code's match a calculation with all the electrons."}, "notes": ["Sites are numbered by element in the order of the structure's list, and are given only where an element's atoms differ by 0.05 e or more.", "A Bader charge is not an oxidation state: in a salt it's usually smaller, and in an alloy it also counts how the atoms share the space.", "Our own script averages the atoms' charges, and gives any maximum of the density on a bond between two like atoms of a non-metal or metalloid to those atoms.", "The values leave out spin–orbit coupling.", "The remaining notes are on the crystal's structure and ground state.", "Without spin–orbit coupling, the gap in r²SCAN+rVV10 of a halide of Tl or Pb is typically about 10% too narrow.", "With spin–orbit coupling a gap in r²SCAN+rVV10 is usually too narrow, so it needn't be nearer the real one than the gap without."], "values": {"mean_charges_e": {"Cs": 0.89, "Rb": 0.85, "Pb": 1.16, "Br": -0.75}, "charges_of_unlike_sites_e": {"Br1": -0.68, "Br2": -0.77}, "mean_basin_volumes_Å3": {"Cs": 44.4, "Rb": 29.8, "Pb": 23.6, "Br": 44.7}}, "structure": {"cell": {"a": 5.715, "b": 8.024, "c": 16.556}, "sites": [["Cs", "2a", 0, 0, 0], ["Rb", "4j", 0.5, 0, 0.2968], ["Pb", "2c", 0.5, 0.5, 0], ["Br", "2d", 0.5, 0, 0.5], ["Br", "8l", 0, 0.254, 0.3671]], "relaxed_in": "r²SCAN+rVV10", "starting_structure": "a calculated one from the Alexandria database"}, "ground_state": {"method": "r²SCAN+rVV10", "program": "our DFT code", "energy_above_hull_meV_per_atom": 55, "magnetic_order": "none"}, "notes_on_the_results": {"notes": ["The basins leave out 7% of the cell, where the density is under 0.001 electrons per bohr³."]}, "run_times": {"this_property": ["Our DFT code, r²SCAN+rVV10 single point with Bader charges (9 atoms, 120 k-points): 43 s on 4 vCPUs (Intel Xeon)."]}}